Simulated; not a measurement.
{"formula": "LiBi3S5", "space_group": "C2/m", "property": "band gap", "method": {"name": "HSE06, without phonons or spin–orbit coupling, but for the values that name the coupling", "program": "dft", "known_error": "In our tests on 56 compounds of Tl, Pb or Bi, HSE06 without spin–orbit coupling missed the measured gap by 0.5 eV on average, and was usually too wide."}, "notes": ["HSE06's band edges were sought on its k-mesh, at points where the ground state's bands lie at or near their edges, and where its own levels pointed to a narrower gap. So a place that symmetry doesn't fix is usually taken from those bands, and is only rough.", "The change that spin–orbit coupling makes to the gap is from HSE06 made self-consistent with it.", "The gap with the coupling is the one to compare with measurement.", "In our tests on 16 gaps under 4 eV, HSE06 with the coupling was 0.2 eV narrower than measured on average, and it can be 1 eV narrower in an ionic crystal.", "Coordinates of k are in the reciprocal axes of the conventional cell."], "values": {"band_gap_eV": 1.77, "gap_type": "direct", "valence_top_at": "near k = (0.86, 0, −0.18)", "conduction_bottom_at": "near k = (0.86, 0, −0.18)", "least_direct_gap_eV": 1.77, "band_gap_with_spin_orbit_eV": 1.02, "least_direct_gap_with_spin_orbit_eV": 1.02}, "structure": {"cell": {"a": 13.141, "b": 4.006, "c": 16.744, "beta": 94.5}, "sites": [["Li", "2a", 0, 0, 0], ["Li", "2d", 0, 0.5, 0.5], ["Bi", "4i", 0.0223, 0, 0.2814], ["Bi", "4i", 0.2395, 0, 0.6061], ["Bi", "4i", 0.2816, 0, 0.1054], ["S", "4i", 0.0725, 0, 0.8645], ["S", "4i", 0.1313, 0, 0.4477], ["S", "4i", 0.3447, 0, 0.7547], ["S", "4i", 0.3535, 0, 0.9666], ["S", "4i", 0.3995, 0, 0.3553]], "relaxed_in": "r²SCAN", "starting_structure": "a calculated one from the Open Quantum Materials Database"}, "ground_state": {"method": "r²SCAN", "program": "dft", "energy_above_hull_meV_per_atom": 0, "band_gap_eV": 1.52, "band_gap_with_spin_orbit_eV": 0.81, "magnetic_order": "none"}, "run_times": {"this_property": ["HSE06 single point with band energies, 2 runs (18 atoms): 22 s (12 k-points, bands at 3 k-points) and 36 s (24 k-points, bands at 7 k-points) on 16 vCPUs (Intel Xeon).", "HSE06+SOC single point with band energies (18 atoms, 12 k-points, bands at 3 k-points): 50 s on 32 vCPUs (AMD EPYC).", "Together these used 42 vCPU-minutes."]}}